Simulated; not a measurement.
{"formula": "Er2CuGe4O12", "space_group": "P-1", "property": "band gap", "method": {"name": "HSE06, without phonons or spin–orbit coupling", "program": "our DFT code", "known_error": "In our tests on nine magnetic oxides of copper, HSE06's gap was always wider than the measured one, by 1.4 eV on average."}, "notes": ["The least direct gap is taken within one spin.", "HSE06's band edges were sought on its k-mesh, at points where the ground state's bands lie at or near their edges, and where its own levels pointed to a narrower gap. So a place that symmetry doesn't fix is usually taken from those bands, and is only rough.", "Real 4f levels can lie within the gap, and absorb light below it.", "Excitations within a partly filled d shell can absorb light far below this gap.", "Coordinates of k are in the reciprocal axes of the conventional cell.", "The remaining notes are on the crystal's structure and ground state.", "Er is calculated as trivalent, with its 4f electrons held in the core, so their moment and levels are left out. Its PAW file is pslibrary's, regenerated with an added f projector that was set by agreement with VASP.", "r²SCAN can choose the wrong magnetic order, or give one to a crystal that really has none."], "caution": "The crystal's structure or ground state is in some doubt; see the notes after the results.", "structure": {"cell": {"a": 4.923, "b": 7.14, "c": 7.844, "alpha": 66.59, "beta": 87.34, "gamma": 77.51}, "sites": [["Er", "2i", 0.0467, 0.7687, 0.4529], ["Cu", "1a", 0, 0, 0], ["Ge", "2i", 0.4197, 0.3821, 0.7932], ["Ge", "2i", 0.4612, 0.1644, 0.2247], ["O", "2i", 0.2169, 0.4235, 0.6024], ["O", "2i", 0.2257, 0.065, 0.3903], ["O", "2i", 0.2481, 0.0109, 0.7963], ["O", "2i", 0.2524, 0.7734, 0.1941], ["O", "2i", 0.2673, 0.3032, 0.0103], ["O", "2i", 0.409, 0.6574, 0.712]], "relaxed_in": "r²SCAN", "starting_structure": "a measured one from the Crystallography Open Database"}, "values": {"band_gap_eV": 4.3, "gap_type": "between opposite spins", "valence_top_at": "zone-boundary point k = (0.5, 0, −0.5)", "conduction_bottom_at": "near k = (−0.09, 0.38, 0.5)", "least_direct_gap_eV": 4.6, "least_direct_gap_at": "near k = (−0.12, 0.14, 0.47)", "sizes_of_the_largest_moments_within_atomic_spheres_μB": {"Cu": 0.77}}, "ground_state": {"method": "r²SCAN", "program": "our DFT code", "energy_above_hull_meV_per_atom": 29, "band_gap_eV": 1.94, "magnetic_order_without_4f_moments": "ferromagnetic", "kind_of_order_is_decided_in_this_method": false}, "notes_on_the_results": {"notes": ["The valence top is in the majority spin, and the conduction bottom in the other.", "The remaining notes are on the crystal's structure and ground state.", "The magnetic order is undecided, since the lowest states are too close to rank with confidence.", "The gap depends on the order: in r²SCAN and on the same k-points, another state, with opposed spins and no net moment, has a gap that is 0.08 eV wider."]}, "run_times": {"this_property": ["Our DFT code, HSE06 single point with band energies (19 atoms, 40 k-points, bands at 7 k-points, spin-polarised): 9.8 min on 16 vCPUs (AMD EPYC)."]}}